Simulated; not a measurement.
{"formula": "Ge2TeS2", "space_group": "Cc", "property": "effective masses", "method": {"name": "r²SCAN+rVV10 without spin–orbit coupling or phonons, as the bare bands' conductivity masses, averaged over each edge's carriers at 300 K", "program": "The DFT code and BoltzTraP2 26.3.1", "known_error": "In our tests against HSE06 with spin–orbit coupling, r²SCAN's mean masses were 8% off for the electrons of 12 semiconductors and 13% off for the holes of nine, which were mostly too light."}, "notes": ["A carrier's mass is the harmonic mean over directions.", "The distance to the next band is the least at one k-point, among the states within 0.1 eV of the edge.", "Spin–orbit coupling on its heavy atoms can change the masses markedly.", "Coordinates of k are in the reciprocal axes of the conventional cell.", "The remaining notes are on the crystal's structure and ground state.", "The gap in r²SCAN+rVV10 is typically 20 to 30% too narrow, by our tests."], "values": {"electron_mass_mₑ": 1.0, "electron_masses_by_direction_mₑ": {"at 9° from c": 0.5, "along b": 1.8, "at 9° from the normal to the bc plane": 2.4}, "electron_density_of_states_mass_mₑ": 2.6, "effective_density_of_conduction_states_at_300_K_per_cm3": 1e+20, "conduction_bottom_at": "near k = (0.19, 0.08, −0.5)", "distance_to_the_next_conduction_band_eV": 0.0, "hole_mass_mₑ": 1.2, "hole_masses_by_direction_mₑ": {"at 16° from a": 0.63, "along b": 1.3, "at 16° from the normal to the ab plane": 5.1}, "hole_density_of_states_mass_mₑ": 1.8, "effective_density_of_valence_states_at_300_K_per_cm3": 6.1e+19, "valence_top_at": "zone-boundary point k = (0, 1, 0)", "distance_to_the_next_valence_band_eV": 0.16}, "structure": {"cell": {"a": 9.668, "b": 14.206, "c": 6.706, "beta": 135.03}, "sites": [["Ge", "4a", 0, 0.0596, 0], ["Ge", "4a", 0.229, 0.2313, 0.1463], ["Te", "4a", 0.3291, 0.4151, -0.0218], ["S", "4a", 0.3203, 0.0742, 0.2941], ["S", "4a", 0.4578, 0.2965, 0.6099]], "relaxed_in": "r²SCAN+rVV10", "starting_structure": "a calculated one from the Alexandria database"}, "ground_state": {"method": "r²SCAN+rVV10", "program": "dft", "energy_above_hull_meV_per_atom": 159, "magnetic_order": "none"}, "run_times": {"this_property": ["r²SCAN+rVV10 single point with band energies, 6 runs (10 atoms, 32 k-points): from 10 s (bands at 48 k-points) to 25 s (bands at 280 k-points) on 16 vCPUs (AMD EPYC), summing to 1.9 min.", "r²SCAN+rVV10 single point with band energies (10 atoms, 32 k-points, bands at 1 k-point): 11 s on 4 vCPUs (AMD EPYC).", "BoltzTraP2, band interpolation and Boltzmann transport (10 atoms, 4 bands, 812 irreducible k-points): 25 s on 4 vCPUs (AMD EPYC).", "Together these used 33 vCPU-minutes."]}}